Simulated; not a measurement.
{"formula": "Ag3FeF8", "space_group": "P1", "property": "electronic permittivity and Born charges", "method": {"name": "HSE06 perturbation theory, with the ions held, on the structure from r²SCAN+U (U = 2.5 eV on Fe), in its magnetic order", "program": "dft", "known_error": "In our tests of HSE06 on 15 magnetic insulators, beside four in which it gave no value or didn't finish, the electronic permittivity was typically 6% from the measured one, and no crystal's mean error was much over 10%, except in two compounds of Eu, whose values were 20 and 51% too high, but no tested crystal had a moment on a 4d or 5d metal."}, "notes": ["The indices and the reflectance, at normal incidence, hold well below the gap and above the vibrations, and the polarisability is by Clausius and Mossotti's relation. A single permittivity is a mean over directions, and the single index and the reflectance follow from the mean electronic permittivity. The principal indices are listed lowest first, and the birefringence is their spread.", "Tensors have x along a and y in the plane of a and b, and a Born tensor is that of the atom at its site's listed position, with a row for each direction of the field. An element's sites are numbered in the structure's order.", "The structure's stability wasn't tested in HSE06.", "The remaining notes are on the crystal's structure and ground state.", "r²SCAN+U can choose the wrong magnetic order, or give one to a crystal that really has none."], "caution": "Some of these results are doubtful; see the notes after them.", "values": {"electronic_permittivity": 4.9, "refractive_index": 2.21, "principal_refractive_indices": [1.657, 2.38, 2.509], "birefringence": 0.853, "reflectance_below_the_gap": 0.143, "electronic_polarisability_Å3_per_formula_unit": 26.6, "electronic_permittivity_tensor": [[5.7, -0.3, -0.19], [-0.3, 2.78, 0.09], [-0.19, 0.09, 6.23]], "born_charges_e": [{"site": "Ag1", "mean": 2.12, "tensor": [[1.28, -0.82, 0.36], [-0.06, 2.65, 0.03], [0.37, 0.17, 2.44]]}, {"site": "Ag2", "mean": 1.03, "tensor": [[0.54, -0.42, 0.04], [0.45, 1.66, 0.05], [0.07, 0.24, 0.89]]}, {"site": "Ag3", "mean": 2.59, "tensor": [[2.68, -1.54, -0.01], [-1.0, 1.98, 0.04], [0.05, 0.13, 3.12]]}, {"site": "Fe", "mean": 3.38, "tensor": [[2.39, -0.77, 0.17], [0.04, 3.43, 0.06], [-0.02, -0.15, 4.31]]}, {"site": "F1", "mean": -1.51, "tensor": [[-1.14, 0.8, 0.96], [0.2, -1.61, -0.23], [0.98, -0.88, -1.77]]}, {"site": "F2", "mean": -0.99, "tensor": [[-1.04, 0.95, -0.78], [0.25, -1.52, 0.29], [-0.06, 0.57, -0.41]]}, {"site": "F3", "mean": -1.05, "tensor": [[-0.84, 0.16, -0.05], [0.1, -0.75, -0.05], [0.13, -0.1, -1.55]]}, {"site": "F4", "mean": -1.22, "tensor": [[-0.98, 0.1, -0.22], [-0.23, -1.05, -0.17], [-0.47, -0.34, -1.64]]}, {"site": "F5", "mean": -1.09, "tensor": [[-1.05, 0.11, -0.24], [0.12, -0.96, 0.08], [-0.28, 0.15, -1.27]]}, {"site": "F6", "mean": -0.76, "tensor": [[-0.35, 0.91, 0.04], [0.2, -1.57, -0.23], [0, -0.95, -0.36]]}, {"site": "F7", "mean": -1.25, "tensor": [[-0.65, 0.56, -0.27], [0.12, -1.44, 0.13], [-0.96, 0.99, -1.65]]}, {"site": "F8", "mean": -1.25, "tensor": [[-0.85, -0.03, 0.01], [-0.19, -0.82, 0.01], [0.18, 0.17, -2.1]]}]}, "structure": {"cell": {"a": 5.53, "b": 6.031, "c": 6.608, "alpha": 88.99, "beta": 88.49, "gamma": 63.61}, "sites": [["Ag", "1a", 0, 0, 0], ["Ag", "1a", 0.003, 0.5035, 0.7451], ["Ag", "1a", 0.4952, 0.5017, 0.249], ["Fe", "1a", 0.9907, 0.0208, 0.4945], ["F", "1a", 0.1893, 0.6534, 0.4885], ["F", "1a", 0.2036, 0.6107, 0.0086], ["F", "1a", 0.2179, 0.0035, 0.2579], ["F", "1a", 0.2178, 0.0691, 0.6812], ["F", "1a", 0.7247, 0.0382, 0.3136], ["F", "1a", 0.7915, 0.3921, 0.0033], ["F", "1a", 0.7941, 0.3898, 0.4868], ["F", "1a", 0.8051, 0.9677, 0.7354]], "relaxed_in": "r²SCAN+U (U = 2.5 eV on Fe)", "starting_structure": "a calculated one from the Alexandria database"}, "ground_state": {"method": "r²SCAN+U", "program": "dft", "energy_above_hull_meV_per_atom": 71, "magnetic_order": "antiferromagnetic", "kind_of_order_is_decided_in_this_method": false}, "notes_on_the_results": {"notes": ["Where the gap without exact exchange is narrow or closed, as it is here, HSE06's electronic permittivity can be far off.", "The remaining notes are on the crystal's structure and ground state.", "The crystal's relaxation began in space group C222 with 12 atoms in the primitive cell, and didn't keep that symmetry.", "The magnetic order is undecided, since the lowest states are too close to rank with confidence.", "The crystal has moments on Ag, which has no U, and in our tests on such compounds so narrow a gap in r²SCAN+U was typically a seventh of HSE06's."]}, "run_times": {"this_property": ["HSE06 single point (24 atoms, 24 k-points, spin-polarised): 16 min on 16 vCPUs (Intel Xeon).", "HSE06 DFPT permittivity and Born charges with their ground state (24 atoms, 24 k-points, further k-points of its own for the field's response, spin-polarised): 35 min on 32 vCPUs (Intel Xeon).", "Together these used 23 vCPU-hours."]}}